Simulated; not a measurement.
{"material": "amorphous Ge₃₆Si₁₇Sb₁₆Te₃₁", "nominal_atomic_percent": {"Ge": 36.0, "Sb": 16.0, "Si": 17.0, "Te": 31.0}, "how_its_cells_were_made": "A learned potential (a NEP) cooled 6 melts of about 100 atoms (starting temperature 1200 K) at 0.7 K/ps, under 0.3 GPa, and another, PET-MAD, annealed them. VASP, in r²SCAN+rVV10 without spin, then relaxed each glass's atoms and volume at 0 K. The melts were cooled under a load, which was chosen to bring six trial glasses near their measured densities. So fast a quench leaves more disorder than a real glass has, and the composition may really crystallise or unmix.", "cell": "Number 6 of 6. One cell's values scatter about the glass's.", "atoms_in_the_cell": {"Ge": 36, "Sb": 16, "Si": 17, "Te": 31}, "structure": {"method": "A learned potential's quench, last relaxed in r²SCAN+rVV10 by our DFT code.", "cubic_cell_side_angstrom": 14.211, "positions_angstrom": {"Ge": [[3.31, 1.26, 10.93], [7.82, 0.14, 11.03], [11.51, 9.38, 12.73], [7.76, 5.53, 3.7], [9.75, 6.08, 0.37], [1.92, 12.23, 4.68], [13.45, 1.07, 11.36], [8.38, 4.02, 5.63], [13.84, 12.21, 3.54], [7.06, 12.45, 0.06], [13.78, 9.11, 5.53], [5.54, 5.02, 11.05], [5.76, 0.66, 5.24], [3.81, 5.55, 12.68], [13.5, 4.01, 2.55], [9.36, 8.75, 11.66], [1.83, 12.19, 7.46], [2.85, 8.62, 7.0], [5.0, 7.24, 1.68], [5.22, 6.06, 8.88], [4.13, 13.41, 12.02], [3.49, 12.42, 2.57], [1.36, 1.93, 12.42], [5.7, 10.43, 14.0], [10.74, 7.79, 1.76], [6.92, 8.53, 0.81], [11.39, 2.39, 11.17], [10.35, 2.12, 13.35], [8.01, 9.67, 2.83], [11.63, 5.58, 13.11], [9.33, 5.29, 10.03], [3.55, 0.53, 1.65], [7.98, 4.46, 1.34], [9.05, 7.67, 9.43], [7.76, 5.4, 11.94], [8.24, 3.41, 13.3]], "Sb": [[5.48, 0.35, 13.99], [10.64, 13.72, 14.06], [8.73, 3.25, 8.36], [9.94, 0.88, 9.52], [1.31, 4.58, 12.72], [2.59, 8.36, 1.26], [1.13, 4.81, 8.48], [13.46, 7.55, 13.21], [4.09, 2.24, 3.7], [13.02, 6.6, 5.08], [5.75, 12.4, 4.06], [13.27, 6.49, 9.66], [14.14, 0.86, 8.81], [5.95, 9.88, 11.4], [11.47, 6.24, 7.44], [11.96, 1.39, 5.56]], "Si": [[7.87, 1.79, 4.76], [3.46, 10.81, 0.64], [1.44, 0.89, 0.51], [5.67, 0.46, 7.7], [12.83, 13.33, 12.63], [8.71, 12.74, 12.54], [6.22, 2.56, 8.58], [0.22, 1.74, 2.37], [8.21, 7.37, 13.28], [0.53, 13.05, 14.0], [5.29, 2.68, 10.75], [4.72, 11.83, 10.23], [2.42, 12.07, 13.02], [6.53, 13.14, 9.31], [6.77, 1.83, 12.32], [11.56, 4.77, 10.85], [8.35, 10.86, 11.19]], "Te": [[12.47, 0.1, 2.73], [13.31, 7.46, 1.85], [1.35, 5.65, 5.78], [0.08, 11.05, 1.24], [6.84, 7.88, 7.98], [12.34, 11.33, 11.14], [7.92, 1.92, 2.24], [12.56, 3.34, 0.1], [5.3, 6.52, 4.2], [3.13, 0.7, 8.25], [1.54, 1.36, 4.59], [2.09, 11.17, 10.67], [8.07, 12.74, 2.45], [10.77, 3.84, 4.44], [5.83, 9.52, 4.49], [12.79, 13.09, 7.47], [10.72, 8.94, 7.88], [0.45, 9.58, 7.94], [5.1, 4.81, 0.65], [1.86, 9.51, 4.3], [3.18, 8.06, 12.74], [4.32, 11.0, 7.62], [8.5, 11.6, 8.74], [12.61, 3.08, 7.88], [1.68, 4.56, 1.32], [9.43, 0.1, 5.8], [2.85, 7.0, 9.44], [4.85, 4.14, 7.14], [11.97, 10.81, 4.71], [10.4, 10.27, 0.75], [9.5, 7.63, 4.08]]}}, "density": {"method": "The volume that VASP's r²SCAN+rVV10 gave after the learned potential's quench.", "known_error": "It was about 4% under the measured density in 32 chalcogenide glasses and films.", "g_per_cm3": 5.2}, "thermal_conductivity": {"method": "Calculated by the harmonic theory of Allen and Feldman, in r²SCAN+rVV10 without spin, by our plane-wave PAW DFT code. That relaxed the cell's atoms again at its volume, to 0.003 eV/Å, and found its force constants by perturbation theory, at 300 eV and Γ. They were interpolated to 4×4×4 wavevectors. The long-ranged forces of the Born charges are left out in this cell, and the levels there are smeared by 0.05 eV. A mode's diffusivity sums its couplings to the others by the heat flux, and we gave that sum's delta function a Gaussian's standard deviation of 0.42 meV, which is four spacings of the lower half of the modes. The modes have Bose–Einstein statistics, and the structure is frozen at every temperature. Anharmonicity, the long free paths of sound waves, any electrons' heat and a film's interfaces are left out.", "known_error": "It usually reads low, and it failed its check on changes. For about 35 chalcogenide glasses and films at room temperature, it gave a median of about 0.75 of the measured value, and 0.6 to 1.15 for eight in ten. Most bulk selenides read about 0.7, as did Ge₂Sb₂Te₅, the best-measured film, while one laboratory's films and two Te-rich glasses mostly read high. It followed the changes among bulk Ge–Ga–Se glasses, but among like tellurides it did worse than assuming none. Other temperatures are unchecked, and many such glasses soften or crystallise below 600 K.", "at_300_k_w_per_m_k": 0.165, "along_x_y_and_z_at_300_k_w_per_m_k": [0.167, 0.177, 0.151], "by_temperature_w_per_m_k": {"100 K": 0.149, "150 K": 0.158, "200 K": 0.162, "250 K": 0.164, "300 K": 0.165, "400 K": 0.166, "500 K": 0.167, "600 K": 0.167}, "notes_on_the_results": {"cautions": ["Its response to a field was very uneven, or off by over 10% by the program's estimate, so it was run again without the field."]}}, "run_times": ["r²SCAN+rVV10 relaxation, perturbation theory with a field and Allen–Feldman sums in our DFT code (100 atoms): 844 s on 16 vCPUs (AMD EPYC).", "r²SCAN+rVV10 relaxation, perturbation theory and Allen–Feldman sums in our DFT code (100 atoms): 756 s on 16 vCPUs (AMD EPYC)."]}